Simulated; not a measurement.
{"fragment": "flake-C10", "formula": "C10", "abbreviations": {"flake-C10": "two fused rings of six bare carbon atoms, C10"}, "face": "Mo(321)", "about": "Part of a survey of atoms and small clusters of C, B, Si and P, some with N or O, which a precursor or co-reactant might leave in the thermal atomic layer deposition of Mo on itself. The slab was cut from the crystal at rev-vdW-DF2's lattice (a = 3.149 Å), and is 8.2 Å thick, with its lowest 45% of atoms held. It has narrow (110) terraces, between close-packed steps. In rev-vdW-DF2's tests of this slab with Cl, CO and an adatom, a finer k-mesh than the energies' moved an energy of adsorption by up to 0.02 eV (0.9%), a wider cell (where the site was the same) by 0.010 eV (0.5%), and more held layers by 0.007 eV (0.4%), where the percentages are of those energies' mean size.", "method": "Plane-wave PAW DFT. rev-vdW-DF2 made the structures and vibrations, from starts that learned potentials proposed, and r²SCAN+rVV10, optB88-vdW and RPBE are single points on those structures. optB88-vdW is close kin to rev-vdW-DF2, so their agreement shows little, and RPBE has no dispersion, so it binds large fragments too weakly. A star marks what is adsorbed. Each fragment is alone in its cell on a clean face, where a film that grows is crowded and rough. Energies are electronic, with no zero-point energy unless they say so. The slab is Mo99, with its lowest 45 atoms held, in a cell of 1.67 nm² by 22.5 Å, with a dipole correction. Its k-mesh is 2×2 shifted for structures and 2×2 shifted for energies, which are extrapolated from a Gaussian smearing of 0.2 eV. Each energy had a search for lower electronic states. rev-vdW-DF2's also tested for a magnet, and the other methods have spin only where it found one. Free molecules and solids were relaxed in rev-vdW-DF2 too, in cells and meshes of their own, and each method has one cutoff for them and the slab. Atoms count as bonded within 1.22 times the sum of their covalent radii plus 0.1 Å, and hollows of different stacking aren't told apart. Wavenumbers are with the slab held still, so by the reduced mass the stretch of a bond to one of its atoms is too low, by up to about half where that atom is much the lighter.", "search": "The learned potential PET-MAD relaxed 112 starts, which were made by docking it at random sites. It then tried 96 changes to the lowest. Another learned potential relaxed 144 more starts. DFT relaxed 2 of the proposed structures.", "known_errors": ["Against 9 binding energies of H, O and small molecules on Ru, Rh and Ir, derived from measurements, the mean absolute error was 0.33 eV (29% of the mean size) in rev-vdW-DF2, 0.49 (43%) in r²SCAN+rVV10, 0.33 (29%) in optB88-vdW and 0.29 (25%) in RPBE. In rev-vdW-DF2, all of them were too strong. RPBE's error is mostly that of NH₃ and two alkanes, which it binds too weakly or not at all. In rev-vdW-DF2, 7 differences between them of over 0.2 eV (0.61 on average) were 25% off, and 100% had the right sign. So rev-vdW-DF2 missed our pass mark (0.2 eV and 25%, with differences under 50% off and 85% right in sign). Trends between faces are barely tested. No measured case had a halogen, a precursor or a large ligand, or was on Mo or a compound.", "No measured case had B, Si, P, a bare cluster or a C–C scission, and the error in an energy of formation grows with each atom.", "A random 75 early fragments were searched again, about three times as hard and from another seed. In rev-vdW-DF2 that found a state over 0.1 eV lower (3% of a mean formation energy) in 6 of them, by at most 0.8 eV. The larger ones among them had had about 50 to 65 starts on PET-MAD, where later ones have 112."], "first_starts_that_became_something_else_on_PET-MAD": {"[C]1[C][C][C]2[C]([C]1)[C][C]1[C][C]12*": 1, "cyclo[C(CC)C(CC)CCCC]*": 1}, "formation_energy_eV": {"reaction": "10 CH4(g) → flake-C10* + 20 H2(g)", "rev-vdW-DF2": 12.95, "r²SCAN+rVV10": 14.49, "optB88-vdW": 13.48, "RPBE": 16.38, "range": "3.43 eV, 24% of their mean size (1.54 eV without RPBE)", "signs": "agree"}, "formation_energy_per_atom_eV": {"rev-vdW-DF2": 1.29, "r²SCAN+rVV10": 1.45, "optB88-vdW": 1.35, "RPBE": 1.64}, "in_rev-vdW-DF2": {"bonded": "C to 3 Mo (×9); C to 2 Mo", "bonds_to_the_slab_Å": {"C1–Mo(s)": [2.16, 2.33, 2.43], "C2–Mo(s)": [2.18, 2.29, 2.38], "C3–Mo(s)": [2.2, 2.28, 2.5], "C4–Mo(s)": [2.37, 2.64, 2.67], "C5–Mo(s)": [2.22, 2.23, 2.43], "C6–Mo(s)": [2.2, 2.22, 2.26], "C7–Mo(s)": [2.23, 2.24, 2.53], "C8–Mo(s)": [2.33, 2.37, 2.37], "C9–Mo(s)": [2.38, 2.65], "C10–Mo(s)": [2.26, 2.35, 2.42]}, "own_bonds_Å": {"C1–C2": 1.46, "C2–C3": 1.45, "C3–C4": 1.5, "C4–C5": 1.48, "C5–C6": 1.45, "C6–C7": 1.44, "C7–C8": 1.45, "C4–C9": 1.48, "C8–C9": 1.5, "C1–C10": 1.49, "C9–C10": 1.5}, "bader_charge_e": -4.07, "bader_charges_e": {"C1": -0.51, "C2": -0.48, "C3": -0.51, "C4": -0.1, "C5": -0.48, "C6": -0.51, "C7": -0.46, "C8": -0.44, "C9": -0.13, "C10": -0.46}, "work_function_eV": {"clean": 4.46, "with_it": 4.57}, "d_band_centre_of_the_bonded_atoms_when_clean_eV": -0.19, "largest_move_of_a_slab_atom_Å": 0.25, "wavenumbers_cm-1": "180 208 253 326 364 386 407 443 448 477 500 517 527 556 598 604 637 687 724 798 863 928 950 997 1023 1072 1088 1119 1125 1168", "poses_and_their_eV_above_it_on_the_structures_mesh": [["C to 3 Mo (×9); C to 2 Mo", 0.0], ["C to 3 Mo (×3); C to 2 Mo (×4); C to 1 Mo (×2); C to 4 Mo", 0.16]], "structure_Å": "C1 0.00 0.00 0.57; C2 -0.69 1.21 0.98; C3 0.05 2.44 1.18; C4 1.55 2.46 1.30; C5 2.24 3.76 1.24; C6 3.68 3.78 1.00; C7 4.37 2.57 0.69; C8 3.74 1.26 0.66; C9 2.26 1.22 0.94; C10 1.49 -0.02 0.56; Mo(s) -0.07 -1.40 -1.42; Mo(s) -2.04 0.18 -0.55; Mo(s) 0.37 1.55 -0.89; Mo(s) -1.70 3.17 0.08; Mo(s) 0.57 4.59 0.02; Mo(s) 2.68 2.86 -0.73; Mo(s) 3.02 5.74 0.08; Mo(s) 5.16 4.23 -0.59; Mo(s) 4.77 1.30 -1.47; Mo(s) 4.80 -0.72 0.05; Mo(s) 2.37 -0.08 -1.62; Mo(s) 2.43 -2.01 0.04"}, "run_times": ["a search for a fragment's poses with the learned potential PET-MAD (109 atoms): 788 s on 16 vCPUs (AMD EPYC).", "relaxations with a learned potential, and not DFT (109 atoms): 23 s on one shared H100.", "rev-vdW-DF2 relaxation of a slab, 3 runs (99 to 109 atoms): 82 to 180 s each on 16 vCPUs (AMD EPYC).", "rev-vdW-DF2 single point on a slab, with a search for lower electronic states, 3 runs (99 to 109 atoms): 59 to 1,002 s each on 16 vCPUs (AMD EPYC, Intel Xeon).", "r²SCAN+rVV10 single point on a slab, with a search for lower electronic states, 2 runs (99 to 109 atoms): 249 to 275 s each on 16 vCPUs (AMD EPYC, Intel Xeon).", "optB88-vdW single point on a slab, with a search for lower electronic states, 2 runs (99 to 109 atoms): 79 to 215 s each on 16 vCPUs (Intel Xeon).", "RPBE single point on a slab, with a search for lower electronic states, 2 runs (99 to 109 atoms): 40 to 103 s each on 16 vCPUs (AMD EPYC, Intel Xeon).", "rev-vdW-DF2 force constants of an adsorbate by finite differences in the DFT code, 2 runs (109 atoms): 807 to 921 s each on 16 vCPUs (AMD EPYC)."]}